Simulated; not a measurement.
{"formula": "La4Cu4O4Se3S", "space_group": "P4mm", "property": "quasiparticle band gap", "method": {"name": "G₀W₀ from r²SCAN with the DFT code's correction for the incomplete basis and the self-energy's off-diagonal terms, without phonons or spin–orbit coupling, but for the values that name the coupling", "program": "The DFT code, with the basis correction and the off-diagonal terms from", "known_error": "In our tests on 40 compounds of Cu, G₀W₀ from r²SCAN with the basis correction and the self-energy's diagonal alone missed 26 measured band gaps by 0.3 eV on average (by 14% in the median) and by 0.8 at worst, and was too wide in 6 and too narrow in 20. It lay from 0.19 eV below to 0.78 eV above the 14 measured optical gaps, which excitons can lower, and differed from them by 7% in the median. Spin–orbit coupling was included in those tests."}, "notes": ["Whether the gap is direct is left open, since the calculated cell is nearly 2 copies of a smaller one, whose bands it folds together.", "For the gap with spin–orbit coupling, each band edge is moved as the coupling moves it in r²SCAN.", "Excitons absorb light below this gap: by some tens of meV in a covalent semiconductor, by up to several tenths of an eV in an oxide, and by 1 to 4 eV where molecular ions or separate groups, such as NO₂⁻ or VO₄³⁻, hold them."], "values": {"band_gap_eV": 2.88, "gap_type": null, "least_direct_gap_eV": null, "numerical_error_eV": 0.25, "quasiparticle_weight_at_valence_top": 0.74, "quasiparticle_weight_at_conduction_bottom": 0.8, "gap_between_the_same_states_in_r²SCAN_eV": 2.13, "gap_between_the_same_states_with_bare_exchange_eV": 11.1, "band_gap_with_spin_orbit_eV": 2.84}, "structure": {"cell": {"a": 5.717, "c": 8.737}, "sites": [["La", "1a", 0, 0, 0.0003], ["La", "1b", 0.5, 0.5, 0.0017], ["La", "2c", 0.5, 0, 0.2855], ["Cu", "4d", 0.2642, 0.2642, 0.634], ["O", "4d", 0.2501, 0.2501, 0.1433], ["Se", "1a", 0, 0, 0.4802], ["Se", "2c", 0.5, 0, 0.806], ["S", "1b", 0.5, 0.5, 0.4736]], "relaxed_in": "r²SCAN", "starting_structure": "a calculated one from the Materials Project"}, "ground_state": {"method": "r²SCAN", "program": "dft", "energy_above_hull_meV_per_atom": 0, "band_gap_eV": 1.87, "magnetic_order": "none"}, "notes_on_the_results": {"notes": ["G₀W₀ changes the order of the bands at the bottom's k-point: another state there starts 0.26 eV lower in r²SCAN, but G₀W₀ lifts it further.", "On 18 k-points, with the screening and the empty bands cut off at 100 eV, G₀W₀'s gap is an unconverged 2.54 eV between the two states that form the edges with the basis correction, but before the bands mix. Extrapolating the mesh, from 8 and 18 points, changes that by −0.01 eV. The DFT code's own correction for the incomplete basis, taken from two further runs on that finer mesh, one without it and one with it and with the program's own choice of bands and screening cutoff, changes it by +0.41 eV. The self-energy's off-diagonal terms, which let the bands mix, are from one more run on that mesh, with more bands, and change the gap by −0.06 eV. The numerical error is about ±0.25 eV, mostly from the basis. The basis's share of that error isn't measured for this crystal, but is taken as 40% of the correction, and at least 0.25 eV. That of the mixing is taken as 1% of the gap.", "r²SCAN can mix the empty f levels of La with the d levels, which the off-diagonal terms can undo.", "The weights Z, the gaps between the same states and any remark on the bands' order are for the states before they mix.", "The compact d and f levels of Cu and La converge very slowly with the basis in GW, so where they form a band edge, the gap rests on the DFT code's correction for that basis, and may be off by a few tenths of an eV.", "The quasiparticle equation is linearised, but for the off-diagonal terms' effect, which is the difference between its roots with and without them. The weights Z are from the runs without the basis correction.", "The DFT code gives the quasiparticle levels and their correction for the basis, and our own scripts extrapolate them in k-points and interpolate them onto a denser mesh of k-points."]}, "run_times": {"this_property": ["G₀W₀@r²SCAN quasiparticle energies with their ground state, 2 runs (16 atoms, 747 bands, 100 eV screening cutoff): 1.7 min (8 k-points) and 4.3 min (18 k-points) on 4 vCPUs (Intel Xeon).", "r²SCAN single point with band energies (16 atoms, 36 k-points, bands at 5 k-points): 15 s on 4 vCPUs (Intel Xeon).", "G₀W₀@r²SCAN quasiparticle energies without the basis correction, with their ground state (16 atoms, 18 k-points, 747 bands, 100 eV screening cutoff): 71 s on 4 vCPUs (Intel Xeon).", "G₀W₀@r²SCAN quasiparticle energies with the basis correction, with their ground state (16 atoms, 18 k-points, 539 bands, 101 eV screening cutoff): 77 s on 4 vCPUs (Intel Xeon).", "G₀W₀@r²SCAN quasiparticle energies with the basis correction and off-diagonal terms, with their ground state (16 atoms, 18 k-points, 650 bands, 101 eV screening cutoff): 9.8 min on 4 vCPUs (Intel Xeon).", "r²SCAN+SOC single point with band energies (16 atoms, 36 k-points, with a search for the band edges over many further k-points): 31 s on 16 vCPUs (Intel Xeon).", "Together these used 82 vCPU-minutes."]}}